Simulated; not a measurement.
{"formula": "MgMoRh2", "space_group": "P4/mmm", "property": "electric field gradients and quadrupole couplings", "method": {"name": "r²SCAN", "program": "dft", "known_error": "In our tests on 74 crystals, 83 quadrupole couplings of various elements lay typically 10% from the measured ones, and within 25% four times in five, though small ones can be far off."}, "notes": ["The gradients are for atoms at rest. Vzz is the tensor's principal value of largest size. A coupling is the size of eQVzz/h, for the isotope's tabulated quadrupole moment Q (Stone, IAEA, INDC(NDS)-0833, 2021)."], "caution": "Some of these results are doubtful; see the notes after them.", "structure": {"cell": {"a": 2.863, "c": 7.162}, "sites": [["Mg", "1a", 0, 0, 0], ["Mo", "1b", 0, 0, 0.5], ["Rh", "2h", 0.5, 0.5, 0.2543]], "relaxed_in": "r²SCAN", "starting_structure": "a calculated one from the Alexandria database"}, "values": {"sites": {"Mg": {"Vzz_1e21_V_per_m2": -0.01}, "Mo": {"Vzz_1e21_V_per_m2": 0.99, "asymmetry": 0.0, "isotope": "95Mo", "quadrupole_coupling_size_MHz": 0.526, "highest_NQR_line_MHz": 0.158}, "Rh": {"Vzz_1e21_V_per_m2": 5.35, "asymmetry": 0.0}}}, "ground_state": {"method": "r²SCAN", "program": "dft", "energy_above_hull_meV_per_atom": 34, "magnetic_order": "none"}, "notes_on_the_results": {"notes": ["At Mo and Rh, a coarser mesh of k-points may change the gradient by up to a quarter, or by 0.04 × 10²¹ V/m² where it is small.", "At Mg the asymmetry comes out as 0.00, with Vzz along c, and 25Mg's coupling and highest NQR line as 0.035 and 0.011 MHz. Only Vzz is given as a value, and it shows only that the gradient is near zero, since in a metal so small a one may be mostly the k-mesh's noise."]}, "run_times": {"this_property": ["r²SCAN single point with electric field gradients (4 atoms, 17,248 k-points): 13 s on 16 vCPUs (AMD EPYC).", "r²SCAN single point with electric field gradients (4 atoms, 6,272 k-points): 21 s on 4 vCPUs (AMD EPYC).", "Together these used 4.9 vCPU-minutes."]}}